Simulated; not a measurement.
{"formula": "LaAg2O4", "space_group": "C2/c", "property": "electronic permittivity and Born charges", "method": {"name": "HSE06 perturbation theory, with the ions held, on the structure from r²SCAN, in its magnetic order", "program": "dft", "known_error": "In our tests of HSE06 on 15 magnetic insulators, beside four in which it gave no value or didn't finish, the electronic permittivity was typically 6% from the measured one, and no crystal's mean error was much over 10%, except in two compounds of Eu, whose values were 20 and 51% too high, but no tested crystal had a moment on a 4d or 5d metal."}, "notes": ["The indices and the reflectance, at normal incidence, hold well below the gap and above the vibrations, and the polarisability is by Clausius and Mossotti's relation. A single permittivity is a mean over directions, and the single index and the reflectance follow from the mean electronic permittivity. The principal indices are listed lowest first, and the birefringence is their spread.", "Tensors have x along a and y in the plane of a and b, and a Born tensor is that of the atom at its site's listed position, with a row for each direction of the field. An element's sites are numbered in the structure's order.", "The structure's stability wasn't tested in HSE06.", "The remaining notes are on the crystal's structure and ground state.", "r²SCAN can choose the wrong magnetic order, or give one to a crystal that really has none."], "caution": "Some of these results are doubtful; see the notes after them.", "structure": {"cell": {"a": 8.47, "b": 10.373, "c": 6.054, "beta": 133.45}, "sites": [["Ag", "4a", 0, 0, 0], ["Ag", "4c", 0.25, 0.25, 0], ["La", "4e", 0, 0.3754, 0.25], ["O", "8f", 0.1593, 0.181, 0.2086], ["O", "8f", 0.2002, 0.4256, 0.0878]], "relaxed_in": "r²SCAN", "starting_structure": "a guess, made by putting other elements into another crystal's structure, and relaxing or resizing it with learned potentials"}, "values": {"electronic_permittivity": 6.88, "refractive_index": 2.62, "principal_refractive_indices": [2.435, 2.551, 2.862], "birefringence": 0.428, "reflectance_below_the_gap": 0.201, "electronic_polarisability_Å3_per_formula_unit": 15.3, "electronic_permittivity_tensor": [[6.2, 0, -0.29], [0, 8.19, 0], [-0.29, 0, 6.24]], "born_charges_e": [{"site": "Ag1", "mean": 2.15, "tensor": [[1.32, 0.71, 0.74], [0.2, 2.75, -0.35], [0.67, -0.32, 2.38]]}, {"site": "Ag2", "mean": 2.08, "tensor": [[2.67, -0.27, -1.21], [-0.02, 2.53, -0.52], [-1.35, 0.57, 1.03]]}, {"site": "La", "mean": 4.43, "tensor": [[4.69, 0, -0.39], [0, 4.18, 0], [0.01, 0, 4.41]]}, {"site": "O1", "mean": -2.18, "tensor": [[-2.35, -0.41, 0.59], [-0.39, -2.07, 0.26], [0.31, 0.11, -2.11]]}, {"site": "O2", "mean": -2.15, "tensor": [[-1.98, 0.37, -0.16], [0.44, -2.66, -0.12], [0.03, -0.65, -1.81]]}]}, "ground_state": {"method": "r²SCAN", "program": "dft", "energy_above_hull_meV_per_atom": 0, "magnetic_order": "antiferromagnetic"}, "notes_on_the_results": {"notes": ["Where the gap without exact exchange is narrow or closed, as it is here, HSE06's electronic permittivity can be far off.", "The remaining notes are on the crystal's structure and ground state.", "Without a U, the gap in r²SCAN of a compound with moments on an open d shell can be several times too narrow."]}, "run_times": {"this_property": ["HSE06 single point (14 atoms, 48 k-points, spin-polarised): 71 s on 16 vCPUs (Intel Xeon).", "HSE06 DFPT permittivity and Born charges with their ground state (14 atoms, 48 k-points, further k-points of its own for the field's response, spin-polarised): 8.0 min on 32 vCPUs (AMD EPYC).", "Together these used 4.6 vCPU-hours."]}}